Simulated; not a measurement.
{"formula": "Pb5SeS4", "space_group": "C2/m", "property": "Bader charges", "method": {"name": "r²SCAN+rVV10, with Bader's analysis of the density", "program": "our DFT code", "known_error": "In our tests on over 100 crystals, our DFT code's and VASP's mean charges of an element differed by 0.01 e in the median, and by about 0.3 e at most, in perchlorates, where our DFT code's match a calculation with all the electrons."}, "notes": ["A Bader charge is not an oxidation state: in a salt it's usually smaller, and in an alloy it also counts how the atoms share the space.", "Our own script averages the atoms' charges, and gives any maximum of the density on a bond between two like atoms of a non-metal or metalloid to those atoms.", "The values leave out spin–orbit coupling.", "The remaining notes are on the crystal's structure and ground state.", "The ground state's two gaps alone don't show whether spin–orbit coupling has inverted the bands.", "Without spin–orbit coupling, the gap in r²SCAN+rVV10 of a compound of Pb, Bi or Po can be far wider than the real one, as it is in PbTe and Bi₂Te₃.", "With spin–orbit coupling a gap in r²SCAN+rVV10 is usually too narrow, unless the bands are inverted, so it needn't be nearer the real one than the gap without."], "structure": {"cell": {"a": 14.025, "b": 4.229, "c": 10.361, "beta": 119.49}, "sites": [["Pb", "2a", 0, 0, 0], ["Pb", "4i", 0.2021, 0, 0.8051], ["Pb", "4i", 0.3967, 0, 0.6044], ["Se", "2c", 0, 0, 0.5], ["S", "4i", 0.2016, 0, 0.2967], ["S", "4i", 0.4027, 0, 0.1023]], "relaxed_in": "r²SCAN+rVV10", "starting_structure": "a calculated one from the Alexandria database"}, "values": {"mean_charges_e": {"Pb": 1.03, "Se": -0.95, "S": -1.05}, "mean_basin_volumes_Å3": {"Pb": 24.6, "Se": 31.4, "S": 28.3}}, "ground_state": {"method": "r²SCAN+rVV10", "program": "our DFT code", "energy_above_hull_meV_per_atom": 3, "magnetic_order": "none"}, "run_times": {"this_property": ["Our DFT code, r²SCAN+rVV10 single point with Bader charges (10 atoms, 144 k-points): 13 s on 16 vCPUs (Intel Xeon)."]}}